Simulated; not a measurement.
{"formula": "TiRuRhZn", "space_group": "P4mm", "property": "Bader charges", "method": {"name": "r²SCAN, with Bader's analysis of the density", "program": "our DFT code", "known_error": "In our tests on over 100 crystals, our DFT code's and VASP's mean charges of an element differed by 0.01 e in the median, and by about 0.3 e at most, in perchlorates, where our DFT code's match a calculation with all the electrons."}, "notes": ["A Bader charge is not an oxidation state: in a salt it's usually smaller, and in an alloy it also counts how the atoms share the space.", "Our own script averages the atoms' charges, and gives any maximum of the density on a bond between two like atoms of a non-metal or metalloid to those atoms.", "Electrons between the atoms, as in an electride, count as an atom's unless the density has a maximum there."], "structure": {"cell": {"a": 3.057, "c": 5.944}, "sites": [["Ti", "1a", 0, 0, 0], ["Ru", "1b", 0.5, 0.5, 0.2405], ["Rh", "1b", 0.5, 0.5, 0.7379], ["Zn", "1a", 0, 0, 0.4912]], "relaxed_in": "r²SCAN", "starting_structure": "a calculated one from the Alexandria database"}, "values": {"mean_charges_e": {"Ti": 1.49, "Ru": -0.91, "Rh": -0.9, "Zn": 0.31}, "mean_basin_volumes_Å3": {"Ti": 8.9, "Ru": 17.7, "Rh": 17.8, "Zn": 11.1}}, "ground_state": {"method": "r²SCAN", "program": "our DFT code", "energy_above_hull_meV_per_atom": 35, "magnetic_order": "none"}, "run_times": {"this_property": ["Our DFT code, r²SCAN single point with Bader charges (4 atoms, 3,600 k-points): 27 s on 4 vCPUs (AMD EPYC)."]}}